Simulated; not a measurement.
{"what": "The passage of one Mo atom through graphene with no defect, at 4% biaxial tension.", "series": ["Metals through graphene with no defect, at 4% biaxial tension (the metal changes)", "Mo through graphene with no defect, under biaxial tension (the strain changes)"], "method": "Plane-wave PAW DFT in our DFT code, with a smooth cutoff about 450 eV, Gaussian smearing of 0.05 eV, a dipole correction and a search for lower electronic states at each minimum and top. Structures, and every value that names no other method, are from r²SCAN+rVV10 on a shifted 2×2 k-mesh, at its own lattice constant. The values of HSE06+rVV10, rev-vdW-DF2, RPBE are single points at those structures, and not their own minima or saddles. HSE06's rVV10 has our DFT code's own fitted damping. RPBE has no dispersion. Each value under energies includes the change that r²SCAN+rVV10 gave on a shifted 4×4 k-mesh. The periodic cell is neutral, with one guest, and the sheet free-standing, with no substrate, metal film or field. Energies are static, with no zero-point or thermal terms, and with collinear spin and no spin–orbit coupling.", "search": "The learned potential PET-MAD-S 1.6 proposed the structures: it dropped the atom on up to ten spots of each face (or of one, where they're alike) and put it at 16 random places in the sheet, all within 2.3 Å of the cell's middle, and relaxed 5 ways through, of which 1 had its minima relaxed in DFT. The minima and tops given here were then relaxed in r²SCAN+rVV10, with every atom free and the cell fixed, the tops by a climbing elastic band. The atom was also dropped on any of the usual sites that those lacked in r²SCAN+rVV10 itself. The path is the lowest over all those hops, which may be joined through copies by symmetry. Hops that looked far lower than the highest weren't climbed. No path was tried on which the atom stays behind in place of one of the sheet's, so a lower route may exist. The landings and the path were chosen on the coarser k-mesh. In choosing the deepest minimum, two more within 0.15 eV of the lowest were also compared on the finer one.", "lab_check": "The barriers are unchecked, as we found no measured one for a metal's passage through a known opening. Against related measurements, mostly on supported sheets or bulk crystals, r²SCAN+rVV10 missed two of our marks. Taking a top under the free atom's energy plus 0.3 eV as passable, it gave 4 of 5 reported outcomes (3 of them inferred with DFT's help), but not the only one that was blocked, Au at bilayer silica. For K on graphene it gave a binding 46% (0.46 eV) stronger, and a height just over 7% lower, than those on graphite, against marks of 25% and 7%. It met our marks on 6 bond lengths in graphene's holes (1.2% off on average; 4 are EXAFS fits of N-doped carbon powders) and on adatoms' sites and magnetism (5 of 6 right, but not Co's site).", "known_errors": "The search can miss a lower path or minimum. A second one, with other random starts and twice the effort, moved 5 of 58 random cases' barriers by over 0.1 eV: one down by 0.4 eV (53%), and four up by 8 to 14%. Another learned potential led DFT to a barrier over 0.1 eV lower in 2 of 27 (by 4 to 5%), and to such a deeper minimum in 1 of 28 (by 7% of its binding). Cells about twice as large moved 10 barriers by 0.05 eV on average (1.5% of their mean, but 45% of the smallest), and their binding energies by up to 7%, though the cases that depend most on the k-mesh weren't among them. In 4 cases VASP, on the same structures, differed by up to 0.02 eV in the barrier (at most 8%) and up to 0.13 eV in the binding energy (29% of that one).", "definitions": "A minimum counts if the guest has pulled none of the sheet's atoms from its place, or else only where no other was found. A landing is the lowest such one that an atom dropped from that side relaxed into, which can lie within the sheet, or at which the proposed paths stopped at over 0.5 Å from the middle on that side, if the way from there has the same top. A barrier is the path's top over that landing, so it leaves out the energy to get away again afterwards. The binding energy is the free atom's and the empty sheet's, less that of the deepest minimum that counts, which needn't lie on the path. A height is over the sheet's middle plane, as that lies about the atom. The solid metal is bcc Mo.", "empty_sheet": {"cell": "C72", "unstrained_lattice_constant_A": 2.455, "faces_are_alike": true, "widest_straight_channel_radius_to_the_nuclei_A": 1.47, "buckling_A": 0.0, "cell_moment_muB": {"r²SCAN+rVV10": 0.0, "HSE06+rVV10": 0.0, "rev-vdW-DF2": 0.0, "RPBE": 0.0}, "work_function_of_the_upper_face_eV": 4.6}, "free_atom_moment_muB": {"r²SCAN+rVV10": 6.0, "HSE06+rVV10": 6.0, "rev-vdW-DF2": 6.0, "RPBE": 6.0}, "outcome": "In r²SCAN+rVV10 the cell's moment is 6 μB at the upper landing and 0 at the top, so the barrier assumes that the spin changes freely on the way.", "energies": {"barrier_from_above_eV": {"r²SCAN+rVV10": 5.05, "HSE06+rVV10": 5.21, "rev-vdW-DF2": 4.26, "RPBE": 4.93}, "binding_energy_eV": {"r²SCAN+rVV10": 0.46, "HSE06+rVV10": 0.43, "rev-vdW-DF2": 0.55, "RPBE": -0.02}, "top_over_the_free_atom_eV": {"r²SCAN+rVV10": 4.59, "HSE06+rVV10": 4.78, "rev-vdW-DF2": 3.7, "RPBE": 4.95}, "deepest_minimum_over_the_solid_metal_eV": {"r²SCAN+rVV10": 5.53}, "top_over_the_solid_metal_eV": {"r²SCAN+rVV10": 10.58}}, "agreement": {"barrier_from_above": "The 4 functionals span 0.95 eV (19% of r²SCAN+rVV10's value), and agree on the sign.", "binding_energy": "The 4 functionals span 0.57 eV (124% of r²SCAN+rVV10's value), and differ in sign.", "top_over_the_free_atom": "The 4 functionals span 1.25 eV (27% of r²SCAN+rVV10's value), and agree on the sign."}, "rates": {"about": "log₁₀ of the passages a second of an atom at the upper landing, by Arrhenius's law with an assumed, and not calculated, attempt frequency of 10¹³ per second. It leaves out getting away on the far side, and the atom's leaving by easier ways.", "at_100_C": {"r²SCAN+rVV10": -55.2, "HSE06+rVV10": -57.4, "rev-vdW-DF2": -44.5, "RPBE": -53.6, "spread_in_decades": 12.8}, "at_400_C": {"r²SCAN+rVV10": -24.8, "HSE06+rVV10": -26.0, "rev-vdW-DF2": -18.9, "RPBE": -23.9, "spread_in_decades": 7.1}}, "landing_from_above": {"height_A": 2.42, "nearest_neighbours_A": {"C": [2.39]}, "guest_hirshfeld_moment_muB": 5.21, "guest_bader_charge_e": 0.34, "largest_move_of_a_sheet_atom_A": 0.05, "cell_moment_muB": {"r²SCAN+rVV10": 5.99, "HSE06+rVV10": 5.99, "rev-vdW-DF2": 5.89, "RPBE": 5.85}, "about_the_moments": "On the finer k-mesh r²SCAN+rVV10 gives the cell 5.65 μB, so these moments, and the splitting of any levels, come partly from the coarser one.", "work_function_of_the_upper_face_eV": 4.23}, "top_of_the_path": {"height_A": 0.35, "nearest_neighbours_A": {"C": [1.93, 1.94, 1.96, 1.97, 2.41, 2.41, 2.43, 2.45]}, "guest_hirshfeld_moment_muB": 0.5, "guest_bader_charge_e": 1.47, "sheet_bonds_opened": ["C–C from 1.47 to 2.89 Å", "C–C from 1.47 to 2.88 Å"], "largest_move_of_a_sheet_atom_A": 1.52, "cell_moment_muB": {"r²SCAN+rVV10": 0.0, "HSE06+rVV10": 0.0, "rev-vdW-DF2": 0.0, "RPBE": 0.0}, "work_function_of_the_upper_face_eV": 4.39, "energy_of_bending_the_sheet_alone_eV": 11.46}, "path": {"about": "From above to below, in r²SCAN+rVV10, without the finer mesh. Energies count from the landing from above, and the images' include the smearing's entropy.", "steps": [{"minimum_eV": 0.0, "height_A": 2.42, "nearest_neighbours_A": {"C": [2.39]}}, {"hop": "not climbed, as it looked far lower than the highest"}, {"minimum_eV": 0.15, "height_A": 1.62, "nearest_neighbours_A": {"C": [2.21, 2.21, 2.21, 2.21, 2.21, 2.21]}}, {"hop": "climbed", "top_eV": 5.04, "images_height_A": [1.62, 1.61, 1.41, 1.01, 0.35, -0.17, -0.73, -1.17], "images_eV": [0.15, 0.67, 3.7, 4.47, 5.04, 4.89, 4.35, 2.51], "images_cell_moment_muB": [0.0, 0.0, 2.0, 2.0, 0.0, 0.0, 0.0, 0.0]}, {"minimum_eV": 2.51, "height_A": -1.17, "nearest_neighbours_A": {"C": [1.95, 1.95, 1.96, 1.96, 2.33, 2.33]}}, {"hop": "climbed", "top_eV": 3.14, "images_height_A": [-1.17, -1.21, -1.41, -1.67, -1.62], "images_eV": [2.51, 2.63, 3.14, 0.59, 0.15], "images_cell_moment_muB": [0.0, 0.0, 0.0, 0.0, 0.0]}, {"minimum_eV": 0.15, "height_A": -1.62, "nearest_neighbours_A": {"C": [2.21, 2.21, 2.21, 2.21, 2.21, 2.21]}}, {"hop": "not climbed, as it looked far lower than the highest"}, {"minimum_eV": 0.0, "height_A": -2.42, "nearest_neighbours_A": {"C": [2.39]}}]}, "structures": {"about": "Cartesian positions in Å, from r²SCAN+rVV10, of the guest and of 24 of the sheet's atoms about its way.", "cell": [[15.318, 0.0, 0.0], [-7.659, 13.265, 0.0], [0.0, 0.0, 14.0]], "empty": ["C 0.00 1.47 0.00", "C 1.28 0.74 0.00", "C -1.28 3.68 0.00", "C 0.00 2.95 0.00", "C 2.55 -2.95 0.00", "C 1.28 -0.74 0.00", "C 2.55 -1.47 0.00", "C 2.55 1.47 0.00", "C 3.83 0.74 0.00", "C 1.28 3.68 0.00", "C 2.55 2.95 0.00", "C 3.83 -0.74 0.00", "C -3.83 0.74 0.00", "C -2.55 -2.95 0.00", "C -1.28 -3.68 0.00", "C -3.83 -0.74 0.00", "C -2.55 -1.47 0.00", "C -2.55 1.47 0.00", "C -1.28 0.74 0.00", "C -2.55 2.95 0.00", "C 0.00 -2.95 0.00", "C 1.28 -3.68 0.00", "C -1.28 -0.74 0.00", "C 0.00 -1.47 0.00"], "landing_from_above": ["Mo -1.33 -0.77 2.44", "C 0.00 1.48 0.00", "C 1.28 0.74 0.00", "C -1.28 3.69 0.00", "C 0.00 2.95 0.00", "C 2.56 -2.95 0.00", "C 1.28 -0.74 0.00", "C 2.56 -1.48 0.00", "C 2.55 1.47 0.00", "C 3.83 0.74 0.00", "C 1.28 3.69 0.00", "C 2.55 2.95 0.00", "C 3.83 -0.74 0.00", "C -3.83 0.74 0.00", "C -2.56 -2.95 0.00", "C -1.28 -3.69 0.00", "C -3.84 -0.74 0.00", "C -2.57 -1.48 0.01", "C -2.56 1.48 0.00", "C -1.28 0.75 0.01", "C -2.55 2.95 0.00", "C 0.01 -2.95 0.00", "C 1.28 -3.69 -0.01", "C -1.28 -0.74 0.05", "C 0.01 -1.48 0.01"], "top_of_the_path": ["Mo -0.43 -0.73 0.05", "C 0.01 1.64 0.19", "C 1.41 0.82 0.20", "C -1.27 3.77 0.09", "C 0.03 3.07 0.12", "C 2.55 -2.93 -0.02", "C 1.53 -0.59 0.19", "C 2.66 -1.42 0.07", "C 2.64 1.56 0.13", "C 3.90 0.78 0.09", "C 1.31 3.76 0.11", "C 2.60 3.01 0.11", "C 3.92 -0.70 0.07", "C -3.82 0.75 -0.03", "C -2.63 -3.11 -0.08", "C -1.37 -3.84 -0.09", "C -3.85 -0.75 -0.11", "C -2.65 -1.64 -0.34", "C -2.56 1.60 0.06", "C -1.28 1.04 0.18", "C -2.56 3.04 0.06", "C -0.10 -3.12 -0.36", "C 1.28 -3.71 -0.11", "C -1.62 -1.40 -1.32", "C -0.42 -2.11 -1.31"]}, "run_times": ["relaxation with r²SCAN+rVV10 in our DFT code (2 atoms): 4 s on 8 vCPUs (AMD EPYC).", "starting structures, relaxed by the learned potential PET-MAD-S 1.6 (72 atoms): 54 s on 4 vCPUs (AMD EPYC).", "r²SCAN+rVV10 relaxations in our DFT code, with searches for lower electronic states, 7 runs (72 to 73 atoms): 68 to 1,411 s each on 16 vCPUs (AMD EPYC).", "a search for resting places and paths, by the learned potential PET-MAD-S 1.6 (73 atoms): 674 s on 8 vCPUs (AMD EPYC).", "r²SCAN+rVV10 climbing elastic band in our DFT code, with a search for lower electronic states at its top, 2 runs (73 atoms): 1,022 to 2,282 s each on 16 vCPUs (AMD EPYC).", "single points in our DFT code, with searches for lower electronic states, by r²SCAN+rVV10, rev-vdW-DF2, RPBE, 6 runs (1 to 73 atoms): 29 to 1,435 s each on 16 vCPUs (AMD EPYC, AMD EPYC 9755, Intel Xeon).", "HSE06+rVV10 single point in our DFT code, started from r²SCAN+rVV10's, with searches for lower electronic states, 4 runs (1 to 73 atoms): 16 to 39 s each on one H200.", "single points in our DFT code, with searches for lower electronic states, by r²SCAN+rVV10 (72 atoms): 321 s on 16 vCPUs (AMD EPYC).", "r²SCAN+rVV10 relaxation of the solid metal in our DFT code (1 atoms): 9 s on 8 vCPUs (AMD EPYC)."]}